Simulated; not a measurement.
{"formula": "MgFe2B6", "space_group": "Immm", "property": "Bader charges", "method": {"name": "r²SCAN, with Bader's analysis of the density", "program": "our DFT code", "known_error": "In our tests on over 100 crystals, our DFT code's and VASP's mean charges of an element differed by 0.01 e in the median, and by about 0.3 e at most, in perchlorates, where our DFT code's match a calculation with all the electrons."}, "notes": ["Sites are numbered by element in the order of the structure's list, and are given only where an element's atoms differ by 0.05 e or more.", "A Bader charge is not an oxidation state: in a salt it's usually smaller, and in an alloy it also counts how the atoms share the space.", "Our own script averages the atoms' charges, and gives any maximum of the density on a bond between two like atoms of a non-metal or metalloid to those atoms.", "Electrons between the atoms, as in an electride, count as an atom's unless the density has a maximum there.", "The remaining notes are on the crystal's structure and ground state.", "r²SCAN puts the magnetic metals Cr, Fe and Co too low in energy beside many of their compounds, so one that has been made can seem unstable, most of all where that element is among its competing phases.", "r²SCAN can give a metal moments that are too large, or that the real one lacks, and can choose the wrong order."], "structure": {"cell": {"a": 2.96, "b": 6.126, "c": 8.378}, "sites": [["Mg", "2a", 0, 0, 0], ["Fe", "4j", 0.5, 0, 0.348], ["B", "4h", 0, 0.1522, 0.5], ["B", "8l", 0, 0.2441, 0.3077]], "relaxed_in": "r²SCAN", "starting_structure": "a calculated one from the Alexandria database"}, "values": {"mean_charges_e": {"Mg": 1.71, "Fe": 0.5, "B": -0.45}, "charges_of_unlike_sites_e": {"B1": -0.58, "B2": -0.39}, "mean_basin_volumes_Å3": {"Mg": 5.5, "Fe": 8.9, "B": 8.8}}, "ground_state": {"method": "r²SCAN", "program": "our DFT code", "energy_above_hull_meV_per_atom": 63, "magnetic_order": "antiferromagnetic"}, "run_times": {"this_property": ["Our DFT code, r²SCAN single point with Bader charges (18 atoms, 576 k-points, spin-polarised): 39 s on 16 vCPUs (AMD EPYC)."]}}